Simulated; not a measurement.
{"formula": "SrLa2Te4", "space_group": "Cmcm", "property": "Bader charges", "method": {"name": "r²SCAN+rVV10, with Bader's analysis of the density", "program": "our DFT code", "known_error": "In our tests on over 100 crystals, our DFT code's and VASP's mean charges of an element differed by 0.01 e in the median, and by about 0.3 e at most, in perchlorates, where our DFT code's match a calculation with all the electrons."}, "notes": ["A Bader charge is not an oxidation state: in a salt it's usually smaller, and in an alloy it also counts how the atoms share the space.", "Our own script averages the atoms' charges, and gives any maximum of the density on a bond between two like atoms of a non-metal or metalloid to those atoms.", "The values leave out spin–orbit coupling.", "The remaining notes are on the crystal's structure and ground state.", "Without spin–orbit coupling, a narrow gap in r²SCAN+rVV10 of a compound of Sb, Te, Hg or Tl can be too wide as well as too narrow.", "With spin–orbit coupling a gap in r²SCAN+rVV10 is usually too narrow, so it needn't be nearer the real one than the gap without."], "values": {"mean_charges_e": {"Sr": 1.52, "La": 1.75, "Te": -1.25}, "mean_basin_volumes_Å3": {"Sr": 21.8, "La": 23.6, "Te": 49.4}}, "structure": {"cell": {"a": 4.563, "b": 15.027, "c": 15.546}, "sites": [["Sr", "4c", 0, 0.1147, 0.25], ["La", "8f", 0, 0.3655, 0.0701], ["Te", "4a", 0, 0, 0], ["Te", "4c", 0, 0.4587, 0.25], ["Te", "8f", 0, 0.2745, 0.6204]], "relaxed_in": "r²SCAN+rVV10", "starting_structure": "a calculated one from the Alexandria database"}, "ground_state": {"method": "r²SCAN+rVV10", "program": "our DFT code", "energy_above_hull_meV_per_atom": 75, "magnetic_order": "none"}, "notes_on_the_results": {"notes": ["The remaining notes are on the crystal's structure and ground state.", "The crystal lies 75 meV per atom above another structure of this formula, one built by analogy in space group I-42d."]}, "run_times": {"this_property": ["Our DFT code, r²SCAN+rVV10 single point with Bader charges (14 atoms, 80 k-points): 60 s on 4 vCPUs (AMD EPYC)."]}}